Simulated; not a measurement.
{"material": "GaSe-type In₂SeTe (Te–In–In–Se from the bottom) on GaSe-type In₂SeTe (Se–In–In–Te from the bottom), antiparallel", "series": ["One layer on GaSe-type In₂SeTe (Se–In–In–Te from the bottom), antiparallel, on a common lattice: the upper layer changes", "GaSe-type In₂SeTe (Te–In–In–Se from the bottom) on one layer, antiparallel, on a common lattice: the lower layer changes", "Bilayers of one compound, of GaSe's type, with a centre of inversion: the compound changes"], "method": "Plane-wave PAW DFT in VASP, with static nuclei and a dipole correction, for a free-standing stack. It's relaxed in r²SCAN+rVV10 at 380 eV and 9×9 k-points, and again in each of rev-vdW-DF2, optB86b-vdW and LDA, on that method's own lattice. The lattice is the lone layer's. HSE06-D3(BJ) gives single points on the r²SCAN+rVV10 structures, at 350 eV and 6×6 k-points. Levels are generalised Kohn–Sham ones, on the mesh and the lines of symmetry, or for HSE06 on its mesh and at the main method's edges and valleys. Spin–orbit coupling is left out unless it's named, and starts with spin were tried in r²SCAN+rVV10. Each layer's type of structure is assumed, and it may never have been made in that form. The whole upper layer is shifted along the cell's long diagonal, and at each shift only its mean place in the plane is held. Each stacking keeps its symmetry, which in the hollows is threefold. Barriers and stresses are read from a Fourier series through those energies and slopes. Real bilayers switch by moving their walls, so the barrier gives no coercive field. The FFT grids are set by hand, so that compared runs share them, and VASP warns wherever one is under its accurate size.", "definitions": "In the eclipsed stacking the facing anions lie over each other, and the hollow ones are a third and two thirds of the cell's long diagonal from it. A stacking's letters are its planes' sites from the bottom, with capitals for the anions and a space between layers. Two layers are parallel if the sites run the same way from the first plane of each to its second. The binding energy is against the layers alone on the same lattice, per area of one interface, and a spacing is between the facing planes of atoms.", "known_errors": ["Against measurements, r²SCAN+rVV10's mean absolute error, as a share of their mean, is 16% for the steps of BN's and four dichalcogenides' parallel stacks of 2 to 6 layers (chiefly Wang et al., arXiv:2108.07659, and Cao et al., arXiv:2407.20303; 14 values, mostly too low; 18% in changes between like cases, with 13 of 16 the right way; mark met); 2.8% for a BN bilayer's steps up to 1.7 GPa (arXiv:2609.30491; 5 values, mostly too high; 13% in changes between like cases, with 10 of 10 the right way; mark met); 6% for the splittings at K between the layers of WSe₂ (2 values; 36% in changes between like cases, with 1 of 1 the right way; mark met); 7% for bilayers' shear modes (10 values, mostly too low; 29% in changes between like cases, with 4 of 4 the right way; mark met); 6% for their breathing modes (7 values, mostly too low; 48% in changes between like cases, with 5 of 5 the right way; mark met); 51% for a shear wall's width in WS₂ (Weston et al., arXiv:1911.12664, who don't define it; 1 value, too high; mark missed); 0.3% for hexagonal layers' lattice constants, against their bulk crystals' (11 values, mostly too high; 2.2% in changes between like cases, with 53 of 53 the right way; mark met); 1.6% for the distances between layers' middles, against their bulk crystals' (13 values, mostly too high; 3.4% in changes between like cases, with 67 of 67 the right way; mark met). The marks are our own, and were set beforehand.", "Barriers and binding energies weren't checked against measurements. In an early sample of these bilayers, the bridge's energy differs from the RPA's by 6% (40 cases, and 30% at worst) in r²SCAN+rVV10, and by 77% (40 cases, mostly above, and 124% at worst) in HSE06-D3(BJ). Neither the RPA nor HSE06-D3(BJ) has its own spacings, on which that energy depends steeply.", "The LDA has no long-range dispersion. Its binding energies in an early sample of bilayers differ from r²SCAN+rVV10's by 34% (144 cases, mostly below, and 50% at worst).", "In an early sample, Quantum ESPRESSO differs from VASP by 7% (47 cases, mostly below, and at worst −9.9 against +1.9 mV) in the step, and 11% (56 cases, mostly below, and 18% at worst) in the bridge's energy. Each such percentage is the sum of the differences' sizes over the sum of the values'. A later case can differ by more than the sample's worst.", "A Janus layer's own step differs between the codes through Quantum ESPRESSO's potentials, which were made for PBE. In one MoSSe layer its step is 11% under VASP's with PseudoDojo's and 5% over with SG15's, while harder potentials move VASP's by under 2%.", "Band edges and gaps weren't checked against measurements. These methods' gaps, HSE06's included, are usually under a free layer's quasiparticle gap."], "layers_from_the_bottom": [{"layer": "GaSe-type In₂SeTe (Se–In–In–Te from the bottom)", "structure": "of GaSe's type", "r²SCAN+rVV10": {"own_lattice_constant_A": 4.154, "strain_percent": 0.0, "size_of_its_own_step_V": 0.29}}, {"layer": "GaSe-type In₂SeTe (Te–In–In–Se from the bottom)", "structure": "of GaSe's type", "r²SCAN+rVV10": {"own_lattice_constant_A": 4.154, "strain_percent": 0.0, "size_of_its_own_step_V": 0.29}}], "symmetry": "The pair has a centre of inversion at every shift, so no stacking has a dipole, and it isn't a sliding ferroelectric.", "lattice_constant_A": {"r²SCAN+rVV10": 4.154, "rev-vdW-DF2": 4.183, "optB86b-vdW": 4.169, "LDA": 4.097}, "binding_energy_in_the_lower_hollow_meV_per_A2": {"r²SCAN+rVV10": 14.84, "LDA": 11.13}, "stackings": {"first hollow": {"sites": "AbbA BaaB", "spacing_A": {"r²SCAN+rVV10": 3.443, "rev-vdW-DF2": 3.31, "optB86b-vdW": 3.303, "LDA": 3.172}, "upward_force_left_on_the_upper_layer_eV_per_A_per_cell": {"HSE06-D3(BJ)": -0.132}, "shear_mode_of_rigid_layers_per_cm": {"r²SCAN+rVV10": 11.5, "optB86b-vdW": 12.0, "LDA": 13.3}, "breathing_mode_of_rigid_layers_per_cm": {"r²SCAN+rVV10": 21.3, "rev-vdW-DF2": 22.1, "optB86b-vdW": 22.2, "LDA": 24.3}, "gap_eV": {"r²SCAN+rVV10": 1.294, "rev-vdW-DF2": 0.758, "rev-vdW-DF2 with spin–orbit coupling": 0.52, "optB86b-vdW": 0.827, "LDA": 0.812, "HSE06": 1.585}, "valence_and_conduction_edges_against_the_vacuum_above_eV": {"r²SCAN+rVV10": [-5.77, -4.476], "rev-vdW-DF2": [-5.695, -4.937], "rev-vdW-DF2 with spin–orbit coupling": [-5.443, -4.924], "optB86b-vdW": [-5.662, -4.836], "LDA": [-5.605, -4.793], "HSE06": [-5.948, -4.363]}, "their_places": {"r²SCAN+rVV10": ["0.19 of the way from Γ to K, with 50% and 50% on the layers from the bottom", "Γ, with 50% and 50% on the layers from the bottom"], "rev-vdW-DF2 with spin–orbit coupling": ["Γ, with 50% and 50% on the layers from the bottom", "Γ, with 50% and 50% on the layers from the bottom"], "HSE06": ["0.19 of the way from Γ to K, with 50% and 50% on the layers from the bottom", "Γ, with 50% and 50% on the layers from the bottom"]}}, "second hollow": {"sites": "AbbA CbbC", "energy_over_the_first_hollow_meV_per_cell": {"r²SCAN+rVV10": 8.61, "LDA": 8.92, "HSE06-D3(BJ)": 3.26}, "spacing_A": {"r²SCAN+rVV10": 3.44, "rev-vdW-DF2": 3.241, "optB86b-vdW": 3.255, "LDA": 3.113}, "upward_force_left_on_the_upper_layer_eV_per_A_per_cell": {"HSE06-D3(BJ)": -0.135}, "shear_mode_of_rigid_layers_per_cm": {"r²SCAN+rVV10": 11.0, "optB86b-vdW": 12.5, "LDA": 13.9}, "breathing_mode_of_rigid_layers_per_cm": {"r²SCAN+rVV10": 19.5, "rev-vdW-DF2": 20.4, "optB86b-vdW": 20.3, "LDA": 21.2}, "gap_eV": {"r²SCAN+rVV10": 1.289, "rev-vdW-DF2": 0.728, "rev-vdW-DF2 with spin–orbit coupling": 0.559, "optB86b-vdW": 0.803, "LDA": 0.777, "HSE06": 1.582}, "valence_and_conduction_edges_against_the_vacuum_above_eV": {"r²SCAN+rVV10": [-5.761, -4.472], "rev-vdW-DF2": [-5.66, -4.932], "rev-vdW-DF2 with spin–orbit coupling": [-5.477, -4.918], "optB86b-vdW": [-5.633, -4.83], "LDA": [-5.563, -4.785], "HSE06": [-5.939, -4.357]}, "their_places": {"r²SCAN+rVV10": ["0.19 of the way from Γ to K, with 50% and 50% on the layers from the bottom", "Γ, with 50% and 50% on the layers from the bottom"], "rev-vdW-DF2 with spin–orbit coupling": ["Γ, with 50% and 50% on the layers from the bottom", "Γ, with 50% and 50% on the layers from the bottom"], "HSE06": ["0.19 of the way from Γ to K, with 50% and 50% on the layers from the bottom", "Γ, with 50% and 50% on the layers from the bottom"]}}, "bridge": {"sites": "midway between the hollows", "energy_over_the_first_hollow_meV_per_cell": {"r²SCAN+rVV10": 22.52, "LDA": 28.04, "HSE06-D3(BJ)": 34.51}, "spacing_A": {"r²SCAN+rVV10": 3.579, "LDA": 3.316}, "upward_force_left_on_the_upper_layer_eV_per_A_per_cell": {"HSE06-D3(BJ)": -0.128}}, "eclipsed": {"sites": "AbbA AccA", "energy_over_the_first_hollow_meV_per_cell": {"r²SCAN+rVV10": 90.22, "LDA": 95.05, "HSE06-D3(BJ)": 159.17}, "spacing_A": {"r²SCAN+rVV10": 4.205, "rev-vdW-DF2": 4.101, "optB86b-vdW": 4.082, "LDA": 4.012}, "upward_force_left_on_the_upper_layer_eV_per_A_per_cell": {"HSE06-D3(BJ)": -0.101}}}, "sliding_between_the_hollows": {"methods_agree_on_the_lower_hollow": "yes", "barrier_from_the_lower_hollow_meV_per_cell": {"r²SCAN+rVV10": 22.9, "LDA": 28.71}, "barrier_from_the_lower_hollow_meV_per_A2": {"r²SCAN+rVV10": 1.532, "LDA": 1.976}, "barrier_from_the_higher_hollow_meV_per_cell": {"r²SCAN+rVV10": 14.29, "LDA": 19.79}, "largest_shear_stress_out_of_the_lower_hollow_MPa": {"r²SCAN+rVV10": 289.0, "LDA": 375.0}}, "r²SCAN+rVV10_along_the_long_diagonal": {"shift_from_the_eclipsed_stacking_A": [0.0, 1.199, 2.398, 2.998, 3.598, 4.197, 4.797, 5.996], "energy_meV_per_cell": [90.22, 57.47, 0.0, 11.4, 22.52, 17.85, 8.61, 59.86], "spacing_A": [4.205, 3.869, 3.443, 3.512, 3.579, 3.52, 3.44, 3.883]}, "r²SCAN+rVV10_structure_in_the_first_hollow": {"cell_A": [[3.5976, -2.0771, 0.0], [3.5976, 2.0771, 0.0], [0.0, 0.0, 29.0]], "fractional_positions": {"Se": "0.0000 0.0000 0.2526; 0.3333 0.3333 0.7474", "In": "0.3333 0.3333 0.2939; 0.3333 0.3333 0.3899; 0.0000 0.0000 0.6101; 0.0000 0.0000 0.7061", "Te": "0.0000 0.0000 0.4406; 0.3333 0.3333 0.5594"}}, "run_times": ["r²SCAN+rVV10 relaxation in VASP, 6 runs (4 to 8 atoms): 108 to 692 s each on 8 vCPUs (AMD EPYC, Intel Xeon).", "r²SCAN+rVV10 relaxation in VASP, 5 runs (8 atoms): 503 to 739 s each on 16 vCPUs (AMD EPYC, Intel Xeon).", "r²SCAN+rVV10 single point and bands in VASP, 2 runs (8 atoms): 251 to 276 s each on 16 vCPUs (AMD EPYC).", "r²SCAN+rVV10 single points in VASP, 2 runs (8 atoms): 920 to 1,118 s each on 8 vCPUs (AMD EPYC, Intel Xeon).", "rev-vdW-DF2 relaxation in VASP, 10 runs (4 to 8 atoms): 61 to 983 s each on 8 vCPUs (AMD EPYC, Intel Xeon).", "rev-vdW-DF2 single point and bands in VASP, 2 runs (8 atoms): 118 to 121 s each on 16 vCPUs (AMD EPYC).", "rev-vdW-DF2 single point and bands with spin–orbit coupling in VASP, 2 runs (8 atoms): 367 to 415 s each on 32 vCPUs (AMD EPYC).", "rev-vdW-DF2 single points in VASP, 2 runs (8 atoms): 476 to 599 s each on 8 vCPUs (AMD EPYC).", "optB86b-vdW relaxation in VASP, 10 runs (4 to 8 atoms): 92 to 495 s each on 8 vCPUs (AMD EPYC, Intel Xeon).", "optB86b-vdW single point and bands in VASP, 2 runs (8 atoms): 101 to 143 s each on 16 vCPUs (AMD EPYC, Intel Xeon).", "optB86b-vdW single points in VASP, 2 runs (8 atoms): 478 to 558 s each on 8 vCPUs (AMD EPYC).", "LDA relaxation in VASP, 10 runs (4 to 8 atoms): 31 to 522 s each on 8 vCPUs (AMD EPYC, Intel Xeon).", "LDA single point and bands in VASP, 2 runs (8 atoms): 64 to 98 s each on 16 vCPUs (AMD EPYC, Intel Xeon).", "LDA single points in VASP, 2 runs (8 atoms): 325 to 347 s each on 8 vCPUs (AMD EPYC).", "HSE06-D3(BJ) single point in VASP, 4 runs (8 atoms): 673 to 1,670 s each on 32 vCPUs (AMD EPYC).", "r²SCAN+rVV10 single points with spin in VASP, 2 runs (8 atoms): 661 to 1,079 s each on 8 vCPUs (AMD EPYC).", "r²SCAN+rVV10 single points of the layers, together and alone, in VASP, 2 runs (8 atoms): 430 to 471 s each on 8 vCPUs (AMD EPYC, Intel Xeon).", "r²SCAN+rVV10 relaxation in VASP (8 atoms): 632 s on 32 vCPUs (AMD EPYC)."]}